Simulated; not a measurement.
{"formula": "MgGeP2", "space_group": "I-42d", "property": "point defect", "of": {"defect": "Al on Mg's site"}, "method": {"name": "HSE06 supercell at one k-point, with the atoms held where r²SCAN left them after a search in PBEsol, and corrected for its size", "program": "VASP 6.6.1, with our DFT code for the band gap and the permittivities, and pydefect 0.10.1 for the correction", "known_error": "Twenty donors' levels were 0.13 eV from measured ones on average, but the eight deeper than 0.1 eV were 0.3 off and the worst 1.2."}, "notes": ["Charges from +1 to −1 were calculated, in a supercell of 48 atoms whose images lie 10.5 Å apart. There, at one mean-value k-point, away from Γ, VASP relaxed ten defect structures with PBEsol, and then, with r²SCAN, the best at each charge that the defect held. A relaxation stops, often at its first step in the second functional, once it is predicted to gain under 4 meV more in the first or 8 meV in the second, and that gain is counted. One that runs out of steps may have up to 50 meV left. The size correction (after Kumagai and Oba) uses a static permittivity of 10.4 to 11.0 by axis.", "Only the nearest neighbours are listed, so longer bonds may be left out.", "A shallow level's depth isn't the hybrid's own, since the model takes its mass and permittivity from the study in r²SCAN.", "The remaining notes are on the crystal's structure and ground state.", "The gap in r²SCAN is typically 20 to 30% too narrow, by our tests."], "caution": "Some of these results are doubtful; see the notes after them.", "values": {"host_band_gap_eV": 2.11, "stable_charges": [1, 0], "further_charges_may_be_stable": true, "transition_levels": [{"charges": "+1/0", "above_valence_band_eV": 2.06, "below_conduction_band_eV": 0.04, "kind": "shallow donor"}]}, "structure": {"cell": {"a": 5.765, "c": 10.616}, "sites": [["Mg", "4a", 0, 0, 0], ["Ge", "4b", 0, 0, 0.5], ["P", "8d", 0.2804, 0.25, 0.125]], "relaxed_in": "r²SCAN", "starting_structure": "a calculated one from the Materials Project"}, "ground_state": {"method": "r²SCAN", "program": "our DFT code", "energy_above_hull_meV_per_atom": 4, "magnetic_order": "none"}, "notes_on_the_results": {"notes": ["VASP then ran HSE06 on four of the defect's structures and on the perfect cell, with the atoms held. Those are the states that were stable in r²SCAN or might become so, and the hybrid hasn't tested any other charge. The valence-band top is the perfect cell's highest level, moved by r²SCAN's step from its k-point to the true top, and the gap of 2.1 eV is HSE06's by our DFT code.", "As the Fermi level rises through the gap, the defect's charge goes from +1 to 0. (+1/0) is shallow: no deeper state of its electron was found, and a hydrogen-like model with a calculated band mass of 0.37 free-electron masses binds it by roughly 0.044 eV. No negative state was found to be stable in the gap (but no starting structure put a second electron into the first one's distortion).", "Counting from the valence-band top, the study from r²SCAN's energies, in the same gap, has (+1/0) at 1.95 eV. That study's energy at a charge of 0 isn't plain r²SCAN's, whose self-interaction tends to spread a carrier. The trapped electron's energy is taken from its orbital, as calculated in the same structure without that carrier. Not all of that study's levels are settled.", "At a charge of +1, it has 4 P at 2.43 Å, where Mg had 4 P at 2.54 Å.", "At a charge of 0, HSE06 leaves a force of 0.8 eV/Å, net of any in the perfect cell, on an atom of a localised state that misses being stable by 0.15 eV, so that state might gain up to some tenths of an eV by relaxing.", "At a charge of −1 the extra electrons spread widely from each of the search's usual starting structures that settled in PBEsol, whose conduction band lies too low. So three distorted starting structures were relaxed again at a k-point where that band lies 0.22 eV higher. The lowest structure that kept those electrons localised gave no such state back at the usual k-point, with its atoms held. A DX centre isn't ruled out.", "These further numbers aren't settled. Another state at a charge of 0 isn't counted, since a carrier has a wide orbital, which in so small a cell gains too much by exchange with itself. If it is counted, then by HSE06's own states, at +1, 0 and −1, (+1/0) lies 0.10 eV below the conduction-band bottom. The energy of so spread an electron depends on the cell. At its one k-point, the perfect crystal's lowest empty level lies 0.48 eV above the conduction-band bottom, and the electron gains up to 0.12 eV by exchange with itself."]}, "run_times": {"this_property": ["Our DFT code, r²SCAN single point (8 atoms, 75 k-points): 6 s on 4 vCPUs (AMD EPYC).", "Our DFT code, HSE06 single point with band energies (8 atoms, 75 k-points, bands at 2 k-points): 31 s on 16 vCPUs (AMD EPYC).", "Our DFT code, r²SCAN single point with band energies (8 atoms, 5×5×5 k-mesh, bands at 4 k-points): 6 s on 4 vCPUs (AMD EPYC).", "Our DFT code, r²SCAN DFPT Γ-point phonons, permittivity and Born charges with their ground state (8 atoms, 5×5×5 k-mesh, further k-points of its own for the field's response): 55 s on 4 vCPUs (AMD EPYC 9R45).", "pydefect, finite-size charge corrections, 15 runs: 2 to 3 s each on 4 vCPUs, summing to 32 s.", "Its runs, timed or not, include those on the perfect crystal, and the semilocal search for the defect's structures."]}}